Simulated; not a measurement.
{"property": "migration barrier of a dopant or an impurity", "host": "GaN", "host_structure": "wurtzite", "guest": "Ta", "defect": "interstitial Ta", "charge": 2, "unpaired_electrons": 1, "choice_of_charge": "A rough first look in r²SCAN tried the charges +5, +4, +3 and +2. This one was taken as the lowest of those over part of the gap. It needn't be the stable one at a given Fermi level.", "definition": "The highest point of the lowest path that was found on which the guest can travel without end in at least one direction, counted from the defect's lowest form (a form is a relaxed local minimum), at a fixed charge and spin. As for diffusion in equilibrium, the path needn't pass through that form, though a guest that starts there has to get out of it first. The guest may take a host atom's site while that atom stays beside it (within 3.3 Å for the lowest form, unless the path has a lower one, and about 4.7 Å on the way, or 0.3 Å more in the larger cell). It leaves out the energy to form the defect, and any trapping at others.", "method": "Plane-wave PAW DFT in our DFT code, on the host's r²SCAN lattice, with the supercell fixed and all atoms free. Forms were relaxed from many starts and joined by climbing-image elastic bands, in r²SCAN at 420 eV, in 96 sites with one mean-value k-point. The search then went on from its low forms and hops in 300 sites with one mean-value k-point. In all it took 120 relaxations and 92 bands in r²SCAN. r²SCAN's barrier is from single points on the deciding structures, at 520 eV with 2×2×2 k-points. HSE06's adds to each of those the change from r²SCAN to HSE06 in the 96-site cell, where both relaxed the forms and the bands. HSE06 had no search of its own. The number of unpaired electrons was held, and a path on which it changes could be lower. A charged cell has a uniform background, and no correction, which would nearly cancel in a barrier. There is no zero-point, thermal, spin–orbit or added dispersion term.", "known_errors": "Against measured barriers of interstitials, r²SCAN missed 13 in covalent semiconductors, mostly silicon, by 0.11 eV on average (at worst 0.75 too low); 5 of H, Li and He in TiO₂, SnO₂ and In₂O₃ by 0.42 eV on average (at worst 1.15 too low); and 10 loosely measured ones, most in nitrides, by 0.43 eV on average (at worst 1.15 too low). HSE06 did about as well. None was of a halogen or in HfO₂, ZrO₂ or Al₂O₃, and a measured barrier can include trapping or be along a harder direction. The search can miss a lower form or path. A second one, with other random starts and twice the effort, moved 3 of 97 barriers by over 0.1 eV. VASP, on the same structures, came within 0.02 eV of 18 r²SCAN barriers of closed-shell defects in hosts with a gap, on average, and 0.11 at worst.", "migration_barrier_eV": {"r2SCAN": 1.19, "HSE06": 1.22}, "r2SCAN_barrier_is_for_travel": "within the (0 0 1) plane", "directions": {"about": "These are r²SCAN's as relaxed, and those by extent count from form A. Directions and planes are in the conventional cell, and stand for their equivalents, which together may span more dimensions than one path does. All but the lowest had a lighter search, and so are upper bounds.", "r2SCAN_barriers_by_extent_of_travel_eV": {"within the (0 0 1) plane": 1.18, "in all three dimensions": 1.56}, "if_it_never_rests_on_a_host_site": {"r2SCAN_barrier_eV": 1.11, "from_a_form_whose_r2SCAN_energy_is_eV": 0.07, "which_is": "Ta 0.8 Å from a site of Ga, with a displaced Ga atom 2.4 Å from it. Nearest to the guest are 3 N at 1.98 to 2.04 Å, 1 Ga at 2.43 Å and 1 N at 2.43 Å."}}, "path": {"about": "Structures and energies here are r²SCAN's as relaxed, before the final single points, and energies count from form A. A letter stands for all of a form's copies by symmetry, and a hop may be taken either way. Up to five of the lowest forms are listed, with those on the path. Other atoms than those named may lie well off their sites.", "forms": {"A": {"r2SCAN_energy_eV": 0.0, "is": "Ta 0.6 Å from a site of Ga, with a displaced Ga atom 2.4 Å from it. Nearest to the guest are 3 N at 1.99 to 2.06 Å, 1 Ga at 2.43 Å and 1 N at 2.47 Å."}, "B": {"r2SCAN_energy_eV": 0.07, "is": "Ta 0.8 Å from a site of Ga, with a displaced Ga atom 2.4 Å from it. Nearest to the guest are 3 N at 1.98 to 2.04 Å, 1 Ga at 2.43 Å and 1 N at 2.43 Å."}, "C": {"r2SCAN_energy_eV": 0.43, "is": "Ta between the sites. Nearest to the guest are 3 N at 2.00 to 2.14 Å, 1 N at 2.35 Å and 1 Ga at 2.38 Å."}, "D": {"r2SCAN_energy_eV": 0.45, "is": "Ta between the sites. Nearest to the guest are 3 N at 2.01 to 2.14 Å, 1 Ga at 2.31 Å and 2 N at 2.38 to 2.51 Å."}, "E": {"r2SCAN_energy_eV": 0.51, "is": "Ta on a site of Ga, with a displaced Ga atom 2.5 Å from it. Nearest to the guest are 4 N at 1.97 to 2.03 Å."}}, "hops": [{"hop": 1, "between": ["A", "D"], "largest_moves": "Ga by 2.2 Å and Ta by 1.8 Å", "r2SCAN_energies_along_it_eV": [0.0, 0.22, 0.42, 0.77, 1.07, 0.81, 0.45]}, {"hop": 2, "between": ["D", "C"], "largest_moves": "Ta by 0.8 Å", "r2SCAN_energies_along_it_eV": [0.44, 0.79, 1.18, 0.65, 0.44], "is_the_highest": true, "its_moments_or_occupations_change_on_the_way": true}], "a_sequence_of_hops_that_repeats": [1, 2, 2, 1], "at_the_highest_saddle": "Nearest to the guest are 1 N at 1.84 Å and 2 N at 2.21 to 2.26 Å.", "in_HSE06": "Its value is from another path than this one, which comes close in r²SCAN."}, "r2SCAN_as_relaxed_by_sites_in_the_supercell_eV": {"96": 1.19, "300": 1.18, "96, for the larger cell's form and saddle": 1.2}, "structures": {"about": "The cells are the host's r²SCAN ones. The atoms are those within 4.5 Å of the guest, in Å from it, as r²SCAN relaxed them. The saddle needn't lie beside the lowest form.", "space_group": "P6_3mc (186)", "conventional_cell_ang": [[3.183, 0.0, 0.0], [-1.591, 2.757, 0.0], [0.0, 0.0, 5.183]], "supercell_ang": [[0.0, 0.0, 15.55], [15.915, 0.0, 0.0], [-7.957, 13.783, 0.0]], "lowest_form": ["Ta 0.00 0.00 0.00", "N -1.73 -1.00 -0.06", "N -0.07 2.04 -0.25", "N 1.74 -1.08 -0.25", "Ga 1.41 0.81 1.81", "N -0.02 -0.01 -2.47", "N -0.07 -0.04 2.73", "Ga -1.71 -0.99 -2.07", "Ga 1.67 -1.03 -2.17", "Ga -0.05 1.96 -2.17", "Ga 1.57 2.84 0.42", "Ga 3.25 -0.06 0.42", "Ga -1.66 2.79 0.56", "Ga 1.59 -2.83 0.56", "Ga -3.27 -0.01 0.60", "Ga -1.64 -2.83 0.60", "N 3.19 1.84 -0.12", "N -3.22 1.82 -0.06", "N -0.03 -3.70 -0.06", "Ga -1.69 -0.97 3.21", "Ga -0.22 1.87 3.35", "Ga 1.51 -1.13 3.35", "N 1.53 2.67 2.55", "N 3.08 -0.01 2.55", "N -1.67 2.75 2.52", "N 1.55 -2.83 2.52", "N -3.24 -0.02 2.55", "N -1.64 -2.79 2.55", "N 1.60 2.78 -2.71", "N 3.20 -0.01 -2.70", "N -3.24 -0.01 -2.66", "N -1.63 -2.80 -2.66", "Ga 3.18 1.83 -2.09", "Ga -3.23 1.83 -2.02", "Ga -0.03 -3.71 -2.02", "N -1.69 2.78 -2.72", "N 1.56 -2.85 -2.72"], "highest_saddle": ["Ta 0.00 0.00 0.00", "N 1.09 -1.18 0.91", "N -1.95 -0.78 0.70", "N -0.56 2.09 0.66", "N 1.02 1.17 -1.77", "Ga 1.17 -1.07 -1.78", "Ga 1.19 1.36 1.65", "Ga -0.55 -2.01 1.60", "Ga -0.59 2.22 -1.35", "Ga -2.20 -0.88 -1.35", "N -0.64 -1.87 -1.96", "Ga -2.12 1.12 1.46", "N -2.07 1.03 -1.83", "N 2.75 2.03 0.80", "Ga 2.67 2.00 -1.16", "Ga 2.78 -1.83 1.46", "N -0.52 -3.69 0.76", "N 1.12 1.09 3.49", "Ga -0.53 -3.65 -1.20", "N 2.83 -1.84 -1.97", "N -0.51 -1.76 3.46", "Ga 1.08 1.08 -3.78", "N -2.07 1.04 3.37", "Ga -0.51 3.90 1.39", "Ga 1.11 -0.81 4.01", "N -3.69 1.96 0.76", "Ga -3.67 -1.72 1.39", "Ga -0.58 -1.79 -3.91", "Ga -3.70 1.96 -1.19", "N 4.27 -0.81 0.76", "N -0.52 3.98 -1.91", "Ga -2.10 1.04 -3.82"]}, "warnings_in_any_run_including_those_set_aside": {"cutoff_below_recommended": "The cutoff of 420 eV is below the recommended 500 eV.", "changed_spin": "The magnetic moment of an atom or the cell changed by 0.2 Bohr magnetons between two SCF runs.", "changed_orbitals": "An atom's p, d or f electrons moved to other orbitals or atoms between two SCF runs.", "lost_moment": "An atom or the cell lost its initial magnetic moment.", "neb_electronic_states": "The barrier may be based on energies from two different electronic states.", "neb_end_point": "The first end point is at least 0.062 eV higher than another geometry on the same side of the energy maximum, so the barrier from this end point is underestimated."}, "run_times": ["a first look at one charge, with several r²SCAN relaxations side by side, in our DFT code (97 atoms): 867 s on 16 vCPUs (AMD EPYC).", "a stretch of the search, which is many r²SCAN relaxations and elastic bands, in our DFT code, 6 runs (97 atoms): 3,136 to 6,821 s each on 16 vCPUs (AMD EPYC).", "r²SCAN single point, in our DFT code, 2 runs (97 atoms): 21 s each on 16 vCPUs (AMD EPYC).", "a stretch of the search, which is many r²SCAN relaxations and elastic bands, in our DFT code, 3 runs (301 atoms): 4,406 to 6,680 s each on 32 vCPUs (AMD EPYC).", "r²SCAN single point, at the higher cutoff and on the finer mesh, in our DFT code, 5 runs (301 atoms): 648 to 1,474 s each on 16 vCPUs (AMD EPYC, Intel Xeon).", "r²SCAN single point, at the higher cutoff and on the finer mesh, in our DFT code, 2 runs (301 atoms): 585 to 727 s each on 32 vCPUs (AMD EPYC).", "relaxations in r²SCAN and then in HSE06, in our DFT code, 2 runs (97 atoms): 335 to 609 s each on 16 vCPUs (AMD EPYC, Intel Xeon).", "elastic bands in r²SCAN and then in HSE06, with their ends' relaxations, in our DFT code, 3 runs (97 atoms): 2,273 to 3,900 s each on 16 vCPUs (AMD EPYC).", "HSE06 single point, in our DFT code (97 atoms): 264 s on 16 vCPUs (AMD EPYC)."]}